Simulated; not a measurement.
{"formula": "ZrAl3", "space_group": "I4/mmm", "property": "relaxed structure and ground state", "method": {"name": "rev-vdW-DF2", "program": "VASP 6.6.1", "in_general": "The crystal is relaxed with density functional theory in VASP, a plane-wave PAW code, using rev-vdW-DF2, a nonlocal van der Waals functional, with spin. DFT starts from a learned potential's guess (PET-MAD or PET-OMat) where that lies near the starting structure, and from the starting structure too where the guess goes far. A few collinear magnetic orders are tried wherever a moment survives, and the relaxation keeps the starting symmetry unless such an order lowers it. All this is at 0 K, for perfectly ordered crystals, without zero-point energy, spin–orbit coupling or a Hubbard U. VASP gives the energies, forces and stresses, and our own optimiser moves the atoms and the cell, with the stress corrected for the finite cutoff."}, "values": {"volume_Å3_per_atom": 17.32, "density_g_per_cm3": 4.13, "formation_energy_eV_per_atom": -0.5, "band_gap_eV": 0.0, "magnetic_order": "none"}, "structure": {"cell": {"a": 4.004, "c": 17.284}, "sites": [["Zr", "4e", 0, 0, 0.1188], ["Al", "4c", 0, 0.5, 0], ["Al", "4d", 0, 0.5, 0.25], ["Al", "4e", 0, 0, 0.375]], "relaxed_in": "rev-vdW-DF2", "starting_structure": "a measured one from the Crystallography Open Database", "before_relaxation": {"space_group": "I4/mmm", "cell": {"a": 3.999, "c": 17.283}, "sites": [["Zr", "4e", 0, 0, 0.1189], ["Al", "4c", 0, 0.5, 0], ["Al", "4d", 0, 0.5, 0.25], ["Al", "4e", 0, 0, 0.375]]}}, "measured": ["Measured at an unlisted temperature: a = 3.999 Å and c = 17.283 Å (Ma et al., Acta Crystallographica B, 1992; COD 2100751). The relaxed volume is 0.3% larger. In the measured cell, the relaxed fractional coordinates put every atom within 0.01 Å of its measured place."], "notes_on_the_results": {"notes": ["Relaxed ZrAl₃: space group I4/mmm, 8 atoms in the primitive cell, 17.32 Å³ per atom, 4.13 g/cm³", "Neighbours: Zr has 12 Al (4 at 2.83, 4 at 2.87 and 4 at 3.03 Å) [cuboctahedron]. Al1 has 8 Al (4 at 2.83 and 4 at 2.95 Å) and 4 Zr at 2.87 Å [cuboctahedron]. Al2 has 8 Al (4 at 2.83 and 4 at 2.95 Å) and 4 Zr at 3.03 Å [cuboctahedron]. Al3 has 4 Zr at 2.83 Å and 8 Al at 2.95 Å [cuboctahedron].", "Formation energy: −0.500 eV per atom, from hcp Zr (space group P6_3/mmc) and fcc Al (space group Fm-3m).", "Magnetism: no moments survive from a start with parallel spins.", "Band gap (rev-vdW-DF2): none, so it is a metal. Its electrons could fill whole bands, but these overlap the next by at least 1.91 eV. The density of states at the Fermi level, averaged over about 0.1 eV, is 0.24 per eV per atom."]}, "run_times": {"this_calculation": ["VASP, rev-vdW-DF2 single point, 2 runs (8 atoms): 31 s (75 k-points, spin-polarised, light settings) and 36 s (400 k-points) on 16 vCPUs (Intel Xeon).", "The learned potential PET-OMat, finite-difference Hessian to precondition DFT's relaxation, 2 runs (8 atoms): 10 s each on 4 vCPUs (Intel Xeon).", "VASP, rev-vdW-DF2 relaxation, 2 runs (8 atoms): 65 s (144 k-points, 4 steps) and 1.9 min (400 k-points, 3 steps) on 16 vCPUs.", "VASP, rev-vdW-DF2 single point with band energies (8 atoms, 400 k-points, bands at 87 k-points): 65 s on 16 vCPUs (AMD EPYC).", "Together these used 85 vCPU-minutes."]}}